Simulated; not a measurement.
{"formula": "Ti4ZnAlC2", "space_group": "P-6m2", "property": "Bader charges", "method": {"name": "r²SCAN, with Bader's analysis of the density", "program": "our DFT code", "known_error": "In our tests on over 100 crystals, our DFT code's and VASP's mean charges of an element differed by 0.01 e in the median, and by about 0.3 e at most, in perchlorates, where our DFT code's match a calculation with all the electrons."}, "notes": ["A Bader charge is not an oxidation state: in a salt it's usually smaller, and in an alloy it also counts how the atoms share the space.", "Our own script averages the atoms' charges, and gives any maximum of the density on a bond between two like atoms of a non-metal or metalloid to those atoms.", "Electrons between the atoms, as in an electride, count as an atom's unless the density has a maximum there."], "values": {"mean_charges_e": {"Ti": 1.47, "Zn": -0.89, "Al": -0.83, "C": -2.07}, "mean_basin_volumes_Å3": {"Ti": 10.1, "Zn": 21.7, "Al": 22.4, "C": 13.0}}, "structure": {"cell": {"a": 3.048, "c": 13.689}, "sites": [["Ti", "2g", 0, 0, 0.3333], ["Ti", "2h", "1/3", "2/3", 0.165], ["Zn", "1a", 0, 0, 0], ["Al", "1d", "1/3", "2/3", 0.5], ["C", "2i", "2/3", "1/3", 0.2488]], "relaxed_in": "r²SCAN", "starting_structure": "a calculated one from the Open Quantum Materials Database"}, "ground_state": {"method": "r²SCAN", "program": "our DFT code", "energy_above_hull_meV_per_atom": 33, "magnetic_order": "none"}, "run_times": {"this_property": ["Our DFT code, r²SCAN single point with Bader charges (8 atoms, 1,024 k-points): 27 s on 4 vCPUs (AMD EPYC)."]}}